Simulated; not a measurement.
{"formula": "Na2CdSnCl6", "space_group": "R3", "property": "refractive index and optical absorption", "method": {"name": "r²SCAN+rVV10 by independent particles, moved to HSE06's gap, without excitons, local fields, phonons or spin–orbit coupling", "program": "dft", "known_error": "In our tests on 54 crystals with direct gaps over 1.2 eV, it missed the refractive index measured below the gap by 3% on average, while Abbe numbers were about a quarter too high, and absorption near the edge was often only half the measured."}, "notes": ["The onsets share the error of HSE06's gap. In our tests on 31 oxides and halides of Zn, Cd, Ga, In, Ge, Sn or Sb, HSE06's gap was nearly always narrower than the measured one, by 0.55 eV on average.", "Coordinates of k are in the reciprocal axes of the conventional cell.", "The remaining notes are on the crystal's structure and ground state.", "The gap of a halide in r²SCAN+rVV10 is typically 25 to 35% too narrow, by our tests."], "values": {"refractive_index_at_long_wavelengths": 1.88, "electronic_permittivity": 3.53, "refractive_index_at_589_nm": 1.94, "birefringence_at_long_wavelengths": 0.006, "birefringence_at_589_nm": 0.004, "abbe_number": 19, "onset_of_direct_absorption_at_1_per_μm_eV": 4.05, "onset_above_band_gap_eV": 0.27, "onset_of_direct_absorption_at_10_per_μm_eV": 4.09, "direct_absorption_at_589_nm_per_μm": 0, "efficiency_of_an_ideal_solar_cell_0.5_μm_thick_by_direct_absorption_percent": 0.0}, "structure": {"cell": {"a": 6.904, "c": 18.639}, "sites": [["Na", "3a", 0, 0, 0], ["Na", "3a", 0, 0, 0.4948], ["Cd", "3a", 0, 0, 0.6939], ["Sn", "3a", 0, 0, 0.1975], ["Cl", "9b", 0.0242, 0.339, 0.7625], ["Cl", "9b", 0.0346, 0.6635, 0.2672]], "relaxed_in": "r²SCAN+rVV10", "starting_structure": "a calculated one from the Alexandria database"}, "ground_state": {"method": "r²SCAN+rVV10", "program": "dft", "energy_above_hull_meV_per_atom": 38, "magnetic_order": "none"}, "notes_on_the_results": {"notes": ["Every transition is moved up by 0.60 eV, which makes the least direct gap 4.05 eV, as in HSE06. The band gap in HSE06 is 3.77 eV, and without phonons nothing is absorbed between the two.", "The transition across r²SCAN+rVV10's least direct gap, at the zone-boundary point k = (0, 0, 1.5), is allowed: its Kane energy 2|p|²/m is 1.79 eV, as a mean over polarisations (0.00 across c and 5.4 along c).", "Up to 11 eV, the mean ε₂, smoothed by 0.1 eV, has peaks of 3.3 at 4.3 eV, 3.8 at 5.2 eV and 4.5 at 6.8 eV."]}, "run_times": {"this_property": ["HSE06 single point with band energies (10 atoms, 25 k-points, bands at 3 k-points): 26 s on 16 vCPUs (Intel Xeon).", "r²SCAN+rVV10 single point with independent-particle optics (10 atoms, 4×4×4 k-mesh, 94 bands, k·p interpolation between the k-points): 42 s on 4 vCPUs (Intel Xeon).", "r²SCAN+rVV10 single point with independent-particle optics (10 atoms, 4×4×4 k-mesh, 1 k-point for the optics, 21 empty bands): 45 s on 4 vCPUs (Intel Xeon).", "Together these used 13 vCPU-minutes."]}}